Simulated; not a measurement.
{"material": "amorphous Si₇₁P₂₉ oxide", "family": "silicate glasses and oxynitrides", "design": {"base": "Si", "second": "P", "second_percent": 29, "third": null, "third_percent": 0, "fourth": null, "fourth_percent": 0, "nitrogen": 0}, "nominal_atomic_percent": {"O": 68.2, "P": 9.22, "Si": 22.58}, "method": "One cell of this glass, which learned potentials quenched from the melt and DFT then relaxed. One cell's values scatter about the glass's. Springs kept the hot anions from pairing. So fast a quench leaves more disorder than a real glass has, and the composition may really crystallise or unmix. VASP then calculated the cells in r²SCAN+rVV10 at one k-point, without spin. A cell counts as relaxed if no force is over 0.15 eV/Å. A learned potential proposes how the ions follow a strain or a field, and directions in which it slides are pinned. That can leave one cell's modulus a fifth too high. The moduli are Voigt's averages, an upper bound. Neighbours are counted within 1.32 times the cation's usual distance to its three nearest anions, and their means are over the cations. The mean bond length averages each kind of bond's median. The formation energy is from the elements' crystals and molecules, whose runs had their own cutoff and k-meshes, with no correction. The electrons' responses are plain r²SCAN's. The spectrum is of independent electrons on a finer mesh, with the empty bands raised by HSE06's shift. Tauc's line is fitted where α is 30,000 to 200,000 per cm, and no gap is given where it ends well below the cells' lowest transitions. The index is at 633 nm, from ε∞ in a finite field, with that spectrum's dispersion.", "check_against_measurements": {"summary": "Against measurements on dense films and bulk glasses of oxides and oxynitrides, this method's mean error, and its root-mean-square error in a change, were: density 1% low and 5% (45 cases); Young's modulus 18% low and 21% (29 cases); index 1% high and 3% (34 cases); dielectric constant κ 3% low and 37% (76 cases); Tauc gap 13% low and 23% (31 cases, and 1 with no value). Over amorphous materials of all sorts, they were 1% high and 2% for 50 bond lengths, and 1% high and 13% for 53 coordination numbers. No formation energy or thermal conductivity was compared.", "properties": {"density": {"bar": "met", "least_change_taken_as_resolved": "12%"}, "Young's modulus": {"bar": "missed, with an error in a change of 21% (23% among films), against a bar of 11% and 64% for predicting no change", "least_change_taken_as_resolved": "26%"}, "refractive index": {"bar": "missed, with an error in a change of 4.1% among films, against a bar of 3.5% and 19% for predicting no change", "least_change_taken_as_resolved": "7%"}, "dielectric constant κ": {"bar": "missed, with an error in a change of 37% (45% among films), against a bar of 15% and 90% for predicting no change", "least_change_taken_as_resolved": "57%"}, "Tauc gap": {"bar": "missed, with an error in a change of 23%, against a bar of 9% and 39% for predicting no change", "least_change_taken_as_resolved": "26%"}, "mean bond length": {"bar": "missed, with an error in a change of 2.7% among films, against a bar of 2% and 22% for predicting no change", "least_change_taken_as_resolved": "4%"}, "mean coordination number": {"bar": "missed, with an error in a change of 13% (15% among films), against a bar of 10% and 69% for predicting no change", "least_change_taken_as_resolved": "17%"}}}, "atoms_in_the_cell": {"O": 66, "P": 8, "Si": 23}, "density_g_per_cm3": 2.255, "youngs_modulus_gpa": 60.653, "mean_coordination": 4.032, "mean_bond_length_angstrom": 1.605, "formation_energy_ev_per_atom": -2.746, "bulk_modulus_gpa": 36.187, "shear_modulus_gpa": 24.844, "failures": [], "structure_from_the_learned_potential": {"cubic_cell_side_angstrom": 11.265, "positions_angstrom": {"O": [[11.044, 1.264, 4.762], [2.659, 9.876, 10.616], [10.52, 8.747, 3.99], [5.123, 5.764, 9.82], [0.682, 7.61, 10.855], [10.35, 4.241, 7.568], [10.181, 4.661, 10.152], [6.585, 2.843, 4.782], [3.553, 8.347, 2.091], [3.835, 10.271, 3.861], [4.6, 4.325, 0.601], [6.543, 8.055, 4.187], [7.715, 4.21, 7.559], [6.323, 5.628, 2.157], [0.764, 5.907, 8.843], [1.012, 9.864, 8.73], [10.2, 11.031, 2.839], [3.576, 5.811, 2.416], [9.786, 1.482, 9.592], [4.201, 3.372, 5.371], [3.636, 10.896, 1.297], [1.806, 10.96, 6.508], [8.714, 8.088, 5.7], [5.205, 4.826, 7.265], [4.953, 3.594, 3.003], [6.749, 7.511, 10.748], [6.354, 10.637, 4.535], [2.696, 5.834, 10.647], [8.213, 9.47, 2.815], [10.869, 0.512, 7.645], [10.704, 1.678, 0.762], [2.536, 7.929, 9.054], [8.582, 10.86, 8.312], [1.419, 3.25, 0.692], [10.26, 8.566, 1.415], [5.978, 0.476, 10.615], [2.899, 6.233, 6.633], [2.897, 1.467, 8.123], [3.595, 3.546, 9.599], [1.547, 0.899, 1.871], [8.537, 3.053, 0.052], [8.439, 6.4, 3.577], [6.872, 6.583, 8.347], [8.832, 5.493, 1.099], [9.028, 3.593, 5.368], [6.447, 1.302, 1.832], [8.66, 1.433, 3.848], [8.329, 0.52, 0.338], [4.424, 5.812, 5.015], [5.769, 9.673, 2.172], [1.245, 7.182, 2.08], [4.414, 0.193, 6.259], [4.72, 1.39, 4.017], [1.182, 9.726, 1.267], [10.958, 9.277, 6.581], [8.904, 1.939, 7.35], [1.541, 0.84, 10.86], [2.733, 3.896, 7.151], [1.021, 3.265, 9.005], [7.486, 5.109, 10.193], [7.115, 6.023, 5.799], [3.474, 10.135, 8.293], [2.528, 7.299, 4.344], [8.116, 3.851, 2.922], [4.256, 8.318, 5.906], [9.295, 10.702, 5.157]], "P": [[6.783, 0.763, 0.522], [5.107, 2.828, 4.304], [9.92, 0.542, 4.186], [9.435, 0.766, 8.231], [3.591, 7.08, 5.505], [1.037, 1.844, 0.758], [2.437, 9.461, 9.207], [6.567, 6.364, 9.877]], "Si": [[0.489, 10.475, 7.288], [2.552, 3.022, 8.472], [11.23, 4.495, 8.907], [9.043, 3.525, 6.979], [1.648, 6.772, 9.869], [4.162, 9.809, 2.33], [3.174, 0.14, 7.264], [9.867, 9.166, 5.41], [9.381, 1.697, 11.141], [3.96, 4.827, 10.485], [7.706, 7.145, 4.831], [8.811, 4.626, 11.0], [9.81, 9.425, 2.69], [8.139, 2.927, 4.213], [4.862, 4.93, 2.061], [2.12, 10.936, 0.697], [2.719, 7.138, 2.734], [6.739, 9.476, 3.444], [3.854, 4.791, 6.343], [0.561, 8.257, 1.07], [4.836, 11.17, 4.736], [7.915, 5.387, 2.432], [6.69, 5.409, 7.216]]}}, "structure_relaxed_by_dft": {"cubic_cell_side_angstrom": 11.281, "positions_angstrom": {"O": [[11.067, 1.242, 4.714], [2.645, 9.881, 10.628], [10.531, 8.772, 3.978], [5.164, 5.774, 9.865], [0.7, 7.613, 10.874], [10.386, 4.22, 7.585], [10.209, 4.638, 10.166], [6.607, 2.848, 4.784], [3.528, 8.374, 2.101], [3.837, 10.308, 3.86], [4.603, 4.318, 0.616], [6.529, 8.064, 4.2], [7.748, 4.223, 7.57], [6.342, 5.63, 2.148], [0.785, 5.895, 8.867], [1.017, 9.868, 8.731], [10.173, 11.041, 2.806], [3.599, 5.831, 2.426], [9.768, 1.453, 9.609], [4.246, 3.39, 5.395], [3.622, 10.913, 1.291], [1.815, 11.002, 6.53], [8.721, 8.115, 5.692], [5.229, 4.849, 7.29], [4.969, 3.612, 3.028], [6.802, 7.52, 10.765], [6.361, 10.655, 4.531], [2.727, 5.851, 10.668], [8.207, 9.455, 2.818], [10.876, 0.507, 7.67], [10.694, 1.652, 0.752], [2.539, 7.939, 9.068], [8.585, 10.867, 8.293], [1.375, 3.237, 0.656], [10.261, 8.562, 1.401], [5.941, 0.595, 10.663], [2.901, 6.238, 6.637], [2.94, 1.465, 8.161], [3.621, 3.564, 9.612], [1.527, 0.906, 1.858], [8.538, 3.055, 0.043], [8.443, 6.423, 3.575], [6.893, 6.594, 8.372], [8.867, 5.491, 1.101], [9.053, 3.582, 5.378], [6.452, 1.311, 1.889], [8.677, 1.442, 3.835], [8.291, 0.533, 0.358], [4.445, 5.836, 5.036], [5.76, 9.682, 2.174], [1.237, 7.185, 2.088], [4.427, 0.184, 6.273], [4.734, 1.407, 4.041], [1.161, 9.735, 1.261], [10.975, 9.316, 6.57], [8.923, 1.938, 7.37], [1.511, 0.823, 10.864], [2.759, 3.897, 7.168], [1.044, 3.251, 9.02], [7.518, 5.122, 10.208], [7.141, 6.035, 5.814], [3.473, 10.139, 8.31], [2.531, 7.294, 4.35], [8.133, 3.867, 2.929], [4.233, 8.333, 5.915], [9.303, 10.726, 5.133]], "P": [[6.756, 0.817, 0.556], [5.128, 2.841, 4.32], [9.927, 0.538, 4.154], [9.436, 0.756, 8.238], [3.588, 7.088, 5.513], [1.005, 1.83, 0.738], [2.437, 9.469, 9.221], [6.603, 6.376, 9.9]], "Si": [[0.495, 10.5, 7.297], [2.58, 3.023, 8.49], [11.266, 4.479, 8.925], [9.069, 3.521, 6.99], [1.666, 6.773, 9.888], [4.154, 9.831, 2.329], [3.193, 0.142, 7.288], [9.878, 9.191, 5.402], [9.364, 1.683, 11.156], [3.99, 4.838, 10.507], [7.707, 7.163, 4.835], [8.836, 4.627, 11.013], [9.803, 9.428, 2.673], [8.161, 2.933, 4.213], [4.878, 4.936, 2.069], [2.106, 10.946, 0.693], [2.717, 7.145, 2.737], [6.732, 9.481, 3.444], [3.878, 4.802, 6.363], [0.552, 8.257, 1.072], [4.845, 11.192, 4.744], [7.936, 5.401, 2.428], [6.718, 5.422, 7.235]]}}, "run_times": ["melt and quench on the learned potential PET-MAD-S 1.6 (with VASP's single points, to correct its pressure), 6 runs (97 to 104 atoms): 5,704 to 8,629 s each on 4 vCPUs (AMD EPYC, Intel Xeon).", "r²SCAN+rVV10 relaxation in VASP, 6 runs (97 to 104 atoms): 290 to 1,538 s each on 16 vCPUs (AMD EPYC, Intel Xeon).", "r²SCAN response to a field in VASP, 4 runs (97 to 104 atoms): 677 to 1,994 s each on 16 vCPUs (AMD EPYC, Intel Xeon).", "r²SCAN response to a field in VASP (again, by damped steps, as the Born charges had missed their sum rule), 2 runs (104 atoms): 1,597 to 2,429 s each on 16 vCPUs (AMD EPYC, Intel Xeon).", "r²SCAN+rVV10 force constants in VASP, 4 runs (97 to 104 atoms): 502 to 667 s each on 16 vCPUs (AMD EPYC, Intel Xeon).", "r²SCAN+rVV10 elastic constants in VASP, 6 runs (97 to 104 atoms): 798 to 1,339 s each on 16 vCPUs (AMD EPYC, Intel Xeon).", "HSE06 levels in VASP, 4 runs (97 to 104 atoms): 146 to 221 s each on 16 vCPUs (AMD EPYC, Intel Xeon).", "r²SCAN optical spectrum in VASP, 4 runs (97 to 104 atoms): 386 to 609 s each on 16 vCPUs (AMD EPYC)."]}